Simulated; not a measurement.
{"formula": "Ti3AlC", "space_group": "Pm-3m", "property": "surface energy and work function", "of": {"face": "(1 1 0)", "termination": "half a plane of Ti, with TiAlC at 1.47 Å beneath it as cut"}, "method": {"name": "r²SCAN on a slab", "program": "dft", "known_error": "In our r²SCAN tests, work functions were 0.2 eV too low on average and up to 0.7 (37 faces of 16 crystals), and five elements' mean surface energies within 21% of measurement; compounds' are untested."}, "notes": ["The surface stress is rough: in our test on one face of a metal, it went from 0.8 to 1.9 N/m with the mesh and the thickness.", "The cut leaves half of one plane on each side, and a face that ends in a whole plane can have very different values.", "The cut breaks 32.6 Ti–Ti (2.95 Å), 24.4 Ti–Al (2.95 Å) and 8.1 Ti–C (2.08 Å) bonds per nm², for the two new faces together.", "The slab is bare and stoichiometric. A learned potential (PET-OMat) chose its cut and starting positions, from which r²SCAN relaxed it. A reconstruction may have been missed, and no other thickness was tried."], "structure": {"cell": {"a": 4.167}, "sites": [["Ti", "3c", 0, 0.5, 0.5], ["Al", "1a", 0, 0, 0], ["C", "1b", 0.5, 0.5, 0.5]], "relaxed_in": "r²SCAN", "starting_structure": "a calculated one from the Materials Project", "slab": {"atoms": 25, "thickness_A": 14.7, "surface_cell": {"a": 4.17, "b": 5.89, "gamma": 90.0}}}, "values": {"surface_energy_J_per_m2": 2.59, "work_function_eV": 2.7, "tensile_surface_stress_averaged_over_directions_N_per_m": 1.6, "outer_atoms_move_out_from_slab_middle_A": {"Ti": -0.34}}, "ground_state": {"method": "r²SCAN", "program": "dft", "energy_above_hull_meV_per_atom": 0, "magnetic_order": "none"}, "notes_on_the_results": {"notes": ["Another cut of this face gives 2.74 J/m², as the mean of its two sides."]}, "run_times": {"this_property": ["The learned potential PET-OMat, screening and relaxations of candidate slabs, 3 runs (at most 112 atoms): from 33 s (1 face) to 2.0 min (7 faces) on 16 vCPUs (AMD EPYC), summing to 3.3 min.", "r²SCAN relaxation in a fixed cell, 5 runs (cell with vacuum): from 25 s (20 atoms, 81 k-points, 4 steps) to 13 min (60 atoms, 28 k-points, 6 steps) on 16 vCPUs, summing to 20 min.", "r²SCAN single point, 6 runs: from 34 s (20 atoms, 169 k-points, cell with vacuum) to 88 s (60 atoms, 60 k-points, cell with vacuum) on 16 vCPUs, summing to 5.6 min.", "r²SCAN single point, 3 runs (5 atoms): from 20 s (2,704 k-points) to 41 s (2,860 k-points) on 4 vCPUs (Intel Xeon), summing to 89 s.", "Together these used 7.7 vCPU-hours.", "These runs were for 5 cuts of its faces together."]}}